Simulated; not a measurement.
{"formula": "Ba3Sr2Ca4", "space_group": "C2/m", "property": "orbital make-up of the electronic states", "method": {"name": "r²SCAN, with Löwdin's projections of the states", "program": "our DFT code", "known_error": "In our tests on 61 crystals, our DFT code and VASP agreed within 0.05 eV on a centre and 1 point on a share nine times in ten, but another choice of orbitals often changes a share by 10 to 60% of itself, and typically moves a centre by 0.1 eV, or by 0.3 for an early metal's d and 0.7 for a metal's p."}, "notes": ["Our DFT code projects the states on free atoms' orbitals, made orthogonal by Löwdin's method, and our own script averages over energy, so counts and shares are approximate.", "A shell's centre is the mean energy of the middle 80% of its filled states, over all its element's atoms, and its marks are the means around their 10% and 90% points. Its count includes its share of the bonds, so a formally empty shell has one too.", "Energies are from the Fermi level, and states are counted down to −17 eV. A shell may have gaps between its marks, so its centre is a mean and needn't be a level. Weight in a distant band can pull a mark far out, and the centre too.", "Densities of states are of both spins, and are converged to about 5%, except beside narrow peaks and in dips. Those at the Fermi level are averaged over about 0.1 eV, so beside a steep edge they take in its tail.", "The rest of the states lies in shells that aren't named, such as most elements' outer s, or in no orbital, as between the atoms. Most metals' empty p shells aren't projected on, so their neighbours' counts and shares take in part of that weight.", "The empty d shells of Ba, Sr and Ca are projected on for the shares, and not for the counts.", "The d shells of Ba, Sr and Ca are wide enough to take in part of the neighbours' states, so their weight at the Fermi level can be too high.", "These states are calculated without spin–orbit coupling, which would split Ba 5p."], "caution": "The crystal's structure or ground state is in some doubt; see the notes after the results.", "structure": {"cell": {"a": 22.042, "b": 4.245, "c": 10.649, "beta": 104.5}, "sites": [["Ba", "2a", 0, 0, 0], ["Ba", "4i", 0.0773, 0, 0.6666], ["Sr", "4i", 0.3275, 0, 0.9829], ["Ca", "4i", 0.2565, 0, 0.3453], ["Ca", "4i", 0.3992, 0, 0.6591]], "relaxed_in": "r²SCAN", "starting_structure": "a calculated one from the Alexandria database"}, "values": {"filled_shells": {"Ba 5p": {"electrons_per_atom": 6.0, "centre_eV": -14.59, "lower_mark_eV": -14.8, "upper_mark_eV": -14.4}}, "states_at_the_fermi_level_per_eV_per_atom": 0.84, "mean_states_per_eV_per_atom_in_ranges_from_the_fermi_level": {"−1.5 to 0 eV": 0.89, "−0.3 to 0 eV": 0.86, "0 to 0.3 eV": 1.06, "0 to 1.5 eV": 1.62}, "shares_at_the_fermi_level_percent": {"Ba 5d": 35, "Ca 3d": 24, "Sr 4d": 20, "the rest": 21}, "states_at_the_fermi_level_per_eV_per_atom_of_its_element": {"Ba 5d": 0.89, "Sr 4d": 0.77, "Ca 3d": 0.45}}, "ground_state": {"method": "r²SCAN", "program": "our DFT code", "energy_above_hull_meV_per_atom": 16, "magnetic_order": "ferromagnetic"}, "notes_on_the_results": {"notes": ["Within 1.5 eV of the Fermi level the density of states, per eV and atom and averaged over about 0.1 eV, is highest (2.03) at +1.20 eV. Within 1.5 eV of the Fermi level it is lowest (0.67) at the lower end of that range.", "The remaining notes are on the crystal's structure and ground state.", "The crystal's relaxation moved far from the starting structure.", "DFT often gives a metal weak moments that the real one lacks, so this one's may not be real."]}, "run_times": {"this_property": ["Our DFT code, r²SCAN single point with density of states, 4 runs (9 atoms, 324 k-points, 1,792-point k-mesh for the density of states, spin-polarised): 11 to 23 min each on 16 vCPUs (AMD EPYC), summing to 63 min.", "Of these, the runs added for the analysis of the shells (methods run: r²SCAN) used 9.1 vCPU-hours.", "Of these, the runs added for the analysis of the Fermi level (methods run: r²SCAN) used 7.7 vCPU-hours.", "A calculation may also rest on runs that weren't added for it."]}}